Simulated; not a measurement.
{"material": "amorphous SiO₂/largely crystalline HfO₂ with an oxide layer of 50% In and 50% Li", "family": "dipole layers between amorphous silica and largely crystalline hafnia", "design": {"dopant": "Li", "codopant": "In", "share": 50}, "added_cations_1e14_per_cm2": {"In": 3.63, "Li": 3.63}, "method": "Learned potentials made this structure. NEP89 quenched the two films, and PET-MAD relaxed them, and then, with every mass set to 25 u, melted the middle of the stack at 5000 K, held it at 3200 K for 4.5 ps, cooled it to 1400 K in 9 ps and then to 100 K, and relaxed it. r²SCAN at 500 eV (PAW, Γ point, dipole correction) then relaxed it for up to 12 steps, towards 0.12 eV/Å. Atoms tagged 0 stayed where the potentials put them, and those tagged 2 moved as one body. The undoped stacks' and crystalline oxides' values were calculated beforehand in the DFT code, with the same PAW files. A threshold shift is the vacuum step of a blank, which is the same stack with a layer of HfO₂, less this stack's.", "check_against_measurements": "This method missed its check: for six elements, differences between mean shifts were 0.32 V off, where 0.25 was allowed and predicting no change gives 0.44. That supports a large change's direction, and not its size. The other quantities are unchecked. No measured shift was compared for In. No measured shift was compared for Li.", "limits": "There is no silicon channel, gate metal or fixed charge, and the layer was put at the interface by hand. The potentials have no explicit long-range electrostatics. PET-MAD's energies favour large dipoles more than r²SCAN's do, so it probably exaggerates differences between layers. The slab's free faces can set its gap. The melt's height is fixed by an assumed volume for each oxide, which the added thickness mostly repeats.", "note": "This is one small glass. Its step scatters from glass to glass by 0.6 to 1.2 V, depending on the layer, so only the mean of many is a prediction. A state's shares are as the DFT code divides it among the atoms, and another division would give other shares.", "zero_of_the_shifts": "The blank only adds HfO₂ to HfO₂, which should shift nothing, yet its vacuum step lies 0.26 ± 0.05 V from that of the stack with no layer, for an unknown cause. So the zero of these shifts is unsure by about that much, and those from the blank were mostly more negative than the measured ones.", "threshold_shift_of_all_cells_V": {"mean": -0.662, "standard_error": 0.074, "cells": 127, "mean_from_the_stack_with_no_layer": -0.394}, "r2SCAN": {"vacuum_step_hafnia_less_silica_eV": -0.835, "slab_gap_eV": 3.285, "highest_filled_state_shares": {"O": 0.96, "Si": 0.0, "Hf": 0.04, "Li": 0.0, "In": 0.0}, "lowest_empty_state_shares": {"O": 0.47, "Si": 0.0, "Hf": 0.13, "Li": 0.02, "In": 0.37}, "threshold_shift_V": -1.071, "largest_force_left_eV_per_angstrom": 0.069, "dopants": {"In": {"effective_coordination_number": 4.95, "oxygen_bond_angstrom": 2.124, "share_of_its_oxygens_on_Si": 0.42, "share_of_its_oxygens_on_Hf": 0.68}, "Li": {"effective_coordination_number": 3.51, "oxygen_bond_angstrom": 1.997, "share_of_its_oxygens_on_Si": 0.62, "share_of_its_oxygens_on_Hf": 0.38}}, "Si_O_Si_bridges": 42, "oxygens_on_one_Si": 12, "O_O_bonds": 0}, "structure_from_the_learned_potentials": {"cell_angstrom": [10.5, 10.5, 28.0], "elements": "O O O O O Si O Si O O O O Si O Si O Si O Si O O O O Si O Si Si Si O Si O O O Si O Si Si O Si Si O O Si O O Si O Si O O O O O O O Si Si O O O O Si O O O O O O Si O O Si O Hf O O O O Hf Hf O O Hf O O Hf O O Hf O Hf O O O O O Hf O Hf O O O O O O O Hf O O O Hf Hf Hf O O Hf O Hf Hf O O O Hf Hf Hf O O O O O O Hf Hf Hf O O Hf O O O O O O Hf Li O In Li O O Li In O O Li O O In In O", "tags": "0001011101010110011000000001011011100000001011011100110001011111101111011222212112112211212122221211222212212112211212122211112221121112111112121111111111111111", "positions_angstrom": [[1.98, 3.914, 7.781], [7.871, 2.614, 7.899], [5.545, 5.747, 6.403], [5.626, 8.11, 10.385], [4.013, 0.08, 5.823], [0.965, 1.863, 11.77], [3.502, 5.068, 10.134], [9.913, 4.563, 10.998], [9.98, 6.447, 5.021], [0.071, 3.281, 11.697], [4.756, 4.007, 8.17], [6.155, 0.986, 11.492], [0.583, 4.335, 8.51], [7.086, 9.99, 9.38], [2.284, 8.738, 11.641], [0.914, 9.46, 8.76], [7.845, 2.907, 6.284], [7.469, 5.337, 18.226], [1.997, 0.081, 9.398], [8.814, 4.104, 5.762], [8.344, 1.584, 5.448], [6.611, 7.559, 8.08], [1.002, 4.284, 5.367], [5.262, 9.753, 6.439], [1.362, 9.98, 6.246], [8.335, 0.04, 5.971], [10.143, 5.045, 5.861], [3.007, 8.803, 14.692], [5.351, 8.254, 5.815], [6.005, 6.721, 11.143], [3.029, 8.884, 13.048], [2.798, 0.661, 8.074], [2.563, 5.054, 12.613], [7.449, 0.288, 10.751], [2.269, 2.186, 12.644], [9.176, 7.733, 5.659], [5.084, 4.227, 6.601], [10.095, 8.07, 6.956], [2.203, 3.553, 6.193], [0.196, 9.522, 7.312], [6.27, 3.27, 6.033], [4.989, 9.603, 8.026], [5.879, 2.518, 11.978], [9.394, 0.018, 7.226], [8.46, 1.496, 10.223], [4.93, 4.432, 9.707], [2.123, 1.965, 5.888], [3.3, 5.914, 11.497], [8.103, 9.776, 11.759], [6.084, 5.548, 10.009], [6.756, 10.362, 6.31], [8.835, 9.25, 5.042], [2.476, 7.219, 11.031], [4.98, 2.902, 13.338], [10.26, 2.956, 8.683], [2.582, 0.539, 6.475], [6.294, 7.138, 6.532], [2.87, 9.74, 10.483], [7.734, 7.048, 5.852], [4.745, 6.355, 12.102], [9.193, 7.691, 13.779], [8.525, 6.391, 13.087], [9.646, 5.747, 12.044], [10.398, 6.13, 16.29], [1.338, 1.293, 10.269], [10.331, 5.324, 7.464], [5.216, 3.17, 10.652], [0.536, 5.162, 9.927], [8.744, 2.736, 9.241], [7.312, 3.133, 12.445], [3.7, 4.014, 5.784], [6.06, 8.815, 8.988], [8.826, 2.58, 14.744], [1.777, 7.304, 21.451], [5.274, 0.621, 22.979], [0.026, 0.934, 21.153], [5.274, 3.428, 22.917], [3.342, 6.563, 17.391], [8.778, 2.054, 21.446], [4.988, 5.437, 16.774], [9.973, 10.066, 14.921], [1.774, 0.621, 22.974], [2.964, 3.615, 13.841], [8.914, 10.217, 19.105], [5.278, 8.681, 22.925], [5.278, 7.305, 21.456], [4.555, 8.719, 15.199], [0.104, 1.57, 17.015], [3.528, 9.97, 22.551], [8.317, 8.126, 16.812], [0.028, 9.972, 22.549], [1.788, 1.906, 19.344], [3.526, 0.935, 21.159], [8.777, 5.869, 22.976], [5.272, 5.867, 22.979], [7.031, 8.713, 20.974], [1.967, 0.452, 16.956], [0.026, 6.187, 21.157], [8.923, 1.007, 15.875], [0.622, 9.306, 17.288], [1.775, 5.868, 22.972], [3.526, 6.188, 21.156], [1.773, 3.428, 22.912], [7.026, 6.189, 21.164], [7.305, 10.454, 15.167], [3.52, 3.458, 20.962], [0.024, 4.717, 22.541], [5.583, 1.931, 19.269], [0.026, 8.708, 20.971], [1.704, 4.285, 17.965], [1.798, 5.59, 16.258], [3.523, 4.718, 22.543], [5.275, 2.054, 21.45], [4.9, 4.332, 18.453], [0.68, 8.756, 11.676], [7.028, 9.971, 22.555], [6.254, 9.431, 17.91], [1.775, 2.053, 21.443], [6.387, 8.976, 15.964], [1.78, 8.679, 22.92], [8.775, 3.43, 22.915], [0.022, 3.459, 20.958], [3.262, 3.107, 18.608], [7.107, 0.43, 18.914], [10.25, 8.759, 18.946], [8.613, 2.573, 19.309], [7.025, 3.462, 20.964], [7.027, 0.939, 21.165], [8.778, 8.68, 22.928], [3.757, 4.891, 15.352], [1.368, 4.081, 14.971], [7.025, 4.719, 22.548], [6.856, 3.423, 18.394], [3.441, 8.082, 18.776], [8.933, 7.343, 19.355], [8.781, 0.622, 22.976], [7.165, 7.282, 18.423], [7.47, 1.595, 17.343], [5.298, 7.322, 19.3], [3.219, 9.823, 18.024], [1.976, 7.58, 15.162], [3.535, 8.712, 20.969], [6.209, 6.947, 16.509], [8.778, 7.307, 21.456], [0.577, 7.208, 10.485], [8.603, 4.112, 10.138], [0.069, 2.909, 18.674], [10.007, 4.145, 14.767], [10.386, 1.0, 12.538], [3.214, 2.052, 17.003], [8.402, 6.038, 16.201], [9.738, 9.592, 12.888], [1.6, 7.651, 19.355], [8.175, 5.357, 14.288], [8.992, 2.249, 12.735], [7.285, 6.794, 12.115], [2.397, 10.218, 15.213], [10.271, 8.142, 15.681], [6.968, 3.573, 14.43], [6.338, 3.896, 16.331]]}, "structure_after_r2SCAN": {"cell_angstrom": [10.5, 10.5, 28.0], "elements": "O O O O O Si O Si O O O O Si O Si O Si O Si O O O O Si O Si Si Si O Si O O O Si O Si Si O Si Si O O Si O O Si O Si O O O O O O O Si Si O O O O Si O O O O O O Si O O Si O Hf O O O O Hf Hf O O Hf O O Hf O O Hf O Hf O O O O O Hf O Hf O O O O O O O Hf O O O Hf Hf Hf O O Hf O Hf Hf O O O Hf Hf Hf O O O O O O Hf Hf Hf O O Hf O O O O O O Hf Li O In Li O O Li In O O Li O O In In O", "tags": "0001011101010110011000000001011011100000001011011100110001011111101111011222212112112211212122221211222212212112211212122211112221121112111112121111111111111111", "positions_angstrom": [[1.98, 3.914, 7.781], [7.871, 2.614, 7.899], [5.545, 5.747, 6.403], [5.635, 8.1, 10.387], [4.013, 0.08, 5.823], [1.005, 1.788, 11.75], [3.539, 4.877, 10.242], [9.937, 4.477, 10.995], [9.98, 6.447, 5.021], [0.106, 3.213, 11.709], [4.756, 4.007, 8.17], [6.219, 0.855, 11.445], [0.583, 4.335, 8.51], [7.136, 9.94, 9.319], [2.347, 8.631, 11.602], [0.914, 9.46, 8.76], [7.845, 2.907, 6.284], [7.448, 5.068, 18.138], [2.011, 0.043, 9.386], [8.814, 4.104, 5.762], [8.344, 1.584, 5.448], [6.611, 7.559, 8.08], [1.002, 4.284, 5.367], [5.262, 9.753, 6.439], [1.362, 9.98, 6.246], [8.335, 0.04, 5.971], [10.143, 5.045, 5.861], [3.167, 8.614, 14.604], [5.351, 8.254, 5.815], [6.014, 6.695, 11.12], [3.173, 8.754, 12.967], [2.798, 0.661, 8.074], [2.616, 4.981, 12.694], [7.525, 0.202, 10.695], [2.336, 2.084, 12.581], [9.176, 7.733, 5.659], [5.084, 4.227, 6.601], [10.095, 8.07, 6.956], [2.203, 3.553, 6.193], [0.196, 9.522, 7.312], [6.27, 3.27, 6.033], [4.989, 9.603, 8.026], [5.977, 2.392, 11.912], [9.394, 0.018, 7.226], [8.512, 1.429, 10.178], [4.976, 4.36, 9.713], [2.123, 1.965, 5.888], [3.337, 5.81, 11.545], [8.197, 9.657, 11.657], [6.074, 5.537, 9.973], [6.756, 10.362, 6.31], [8.835, 9.25, 5.042], [2.513, 7.095, 11.012], [5.059, 2.773, 13.242], [10.26, 2.956, 8.683], [2.582, 0.539, 6.475], [6.294, 7.138, 6.532], [2.878, 9.664, 10.447], [7.734, 7.048, 5.852], [4.785, 6.3, 12.104], [9.18, 7.592, 13.764], [8.541, 6.298, 13.043], [9.702, 5.706, 12.008], [10.541, 5.898, 16.106], [1.354, 1.258, 10.24], [10.331, 5.324, 7.464], [5.41, 3.071, 10.557], [0.556, 5.108, 9.946], [8.753, 2.7, 9.233], [7.417, 2.967, 12.405], [3.7, 4.014, 5.784], [6.059, 8.803, 8.981], [8.938, 2.437, 14.707], [1.863, 6.921, 21.301], [5.36, 0.238, 22.828], [0.112, 0.551, 21.002], [5.359, 3.045, 22.766], [3.479, 6.334, 17.279], [8.863, 1.671, 21.296], [5.148, 5.227, 16.75], [10.193, 9.905, 14.867], [1.86, 0.238, 22.824], [3.083, 3.451, 13.809], [8.98, 9.847, 19.007], [5.364, 8.298, 22.774], [5.364, 6.922, 21.305], [4.721, 8.48, 15.083], [0.207, 1.327, 16.931], [3.613, 9.587, 22.4], [8.564, 7.89, 16.807], [0.114, 9.589, 22.398], [1.883, 1.569, 19.183], [3.612, 0.552, 21.008], [8.863, 5.486, 22.826], [5.358, 5.484, 22.828], [7.116, 8.33, 20.823], [2.093, 0.223, 16.908], [0.112, 5.804, 21.006], [9.053, 0.814, 15.77], [0.785, 9.054, 17.215], [1.861, 5.485, 22.822], [3.612, 5.805, 21.006], [1.859, 3.045, 22.761], [7.112, 5.806, 21.013], [7.525, 10.16, 15.014], [3.606, 3.075, 20.811], [0.11, 4.334, 22.39], [5.674, 1.605, 19.13], [0.112, 8.325, 20.82], [1.801, 4.058, 17.898], [1.942, 5.352, 16.201], [3.608, 4.335, 22.392], [5.361, 1.671, 21.299], [4.977, 4.049, 18.382], [0.75, 8.635, 11.74], [7.114, 9.588, 22.404], [6.39, 9.141, 17.748], [1.861, 1.67, 21.292], [6.564, 8.699, 15.805], [1.866, 8.296, 22.77], [8.861, 3.047, 22.765], [0.107, 3.076, 20.808], [3.348, 2.847, 18.505], [7.218, 0.149, 18.758], [10.312, 8.392, 18.78], [8.689, 2.207, 19.175], [7.11, 3.079, 20.813], [7.112, 0.556, 21.014], [8.864, 8.297, 22.778], [3.906, 4.668, 15.325], [1.502, 3.817, 14.967], [7.11, 4.336, 22.397], [6.924, 3.134, 18.3], [3.526, 7.837, 18.67], [9.044, 6.931, 19.232], [8.867, 0.239, 22.825], [7.281, 7.05, 18.331], [7.57, 1.316, 17.187], [5.383, 7.015, 19.139], [3.35, 9.603, 17.977], [2.134, 7.39, 15.057], [3.621, 8.329, 20.818], [6.437, 6.687, 16.355], [8.864, 6.924, 21.306], [0.529, 6.974, 10.844], [8.607, 4.057, 10.162], [0.161, 2.641, 18.576], [10.146, 4.016, 14.802], [10.434, 0.91, 12.511], [3.333, 1.83, 16.881], [8.528, 5.947, 16.047], [9.766, 9.506, 12.87], [1.688, 7.318, 19.2], [8.2, 5.222, 14.199], [9.1, 2.178, 12.731], [7.325, 6.716, 12.053], [2.584, 10.016, 15.171], [10.479, 7.95, 15.558], [7.068, 3.404, 14.38], [6.396, 3.611, 16.262]]}, "run_times": ["melt and quench of 2 cells with the learned potential PET-MAD, 64 runs (160 atoms): 4,083 to 8,524 s each on 4 vCPUs (AMD EPYC).", "r²SCAN relaxation, 127 runs (160 atoms): 105 to 904 s each on 16 vCPUs (AMD EPYC, Intel Xeon).", "HSE06 single point, 4 runs (160 atoms): 442 to 1,433 s each on 16 vCPUs (AMD EPYC, Intel Xeon)."]}